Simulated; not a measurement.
{"subject": "Diffusion of one Sn adatom at a B step (with a triangular microfacet) of Pd(111)", "series": ["Adatoms at a B step (with a triangular microfacet) of Pd(111), in which the adatom changes", "Sn adatoms at a B step (with a triangular microfacet) of metals' close-packed faces, in which the substrate's metal changes"], "substrate": "The cell has Pd₉₆ and one adatom, in 10.96 × 12.85 Å at 90°, and is 24.9 Å high. It was cut from the fcc crystal (a = 3.875 Å in PBEsol), with close-packed rows along x, and its lowest 48 atoms are held. The slab is the vicinal (3 3 2) face, whose straight steps have no kinks and lie only five or six rows apart. The clean slab was relaxed in each semilocal method, also from one random shake, which found nothing lower by over 0.02 eV. No other reconstruction was tried, whatever the real face does.", "method": {"PBEsol": "Plane-wave PAW in the DFT code, with a cutoff of 420 eV (the middle of a smooth one), 3 × 3 k-points centred on Γ, Gaussian smearing of 0.15 eV extrapolated to zero, and a dipole correction. Sites and saddles were run without spin, unless a test of each found a lower magnetic state. Each site and saddle is converged to 0.03 eV/Å on DFT's own forces, and each saddle's DFT curvature along its path is negative or nearly zero, unless a doubt says otherwise. Forces had an SCF tolerance of 1e-6 eV an atom, which is looser than the default. Each energy had the default, and the program's search for lower electronic states. In a magnetic slab that search keeps the order of the slab's moments.", "r²SCAN+rVV10": "Converged in the same way at its own lattice constant (+0.4%), with a cutoff of 450 eV. Its points began at PBEsol's, and it had no search of its own for other sites or paths.", "RPBE": "Converged in the same way at its own lattice constant (+2.7%), with a cutoff of 420 eV. Its points began at PBEsol's, and it had no search of its own for other sites or paths.", "search": "The learned potential PET-MAD-S v1.6.0 and then PET-OMAD-S v1.0.0, corrected to this case's 30 PBEsol points, proposed the structures. From 19 unlike places it found 8 sites and traced 6 paths between sites, and 3 exchanges with one surface atom, of which DFT followed the lowest if it came within about 0.6 eV of the hops. Every energy here is DFT's, but which sites a saddle joins, and the stability of each point in other directions, rest on that corrected potential.", "left_out": "The energies have no zero-point or thermal part, and no spin–orbit coupling. The cell is neutral, and the surface has no defects but those named."}, "known_errors": ["Against 5 measured barriers along steps, r²SCAN+rVV10's median error is 35% (0.27 eV), and against 10 measured Ehrlich–Schwoebel barriers it is 0.15 eV (120% of their mean size), with 0.68 eV the worst. PBEsol's are 39% and 136%, and RPBE's 30% and 98%. Always guessing the median measured value would err by 18% and 0.05 eV (44%), so both miss our marks. It was noticed afterwards that one measured descent probably counts from a trap at the step's brink. Counted so, r²SCAN+rVV10's median error falls to 0.10 eV (85%), which still misses. Real steps have kinks, at which descent can be easier. On flat faces, mostly of metals, r²SCAN+rVV10's barriers have a median error of 26% against 87 measurements, which misses our mark of 20%.", "Against 26 measured adsorption energies of metal atoms, nearly all on metals, r²SCAN+rVV10's median error is 26% (0.53 eV; always guessing the measured median gives 15%), and it binds too strongly in 21. That misses our mark of 10%.", "A harder search from other starts, begun on another potential, was made for 7 random cases of this sort (1 slower one had not ended, and may do worse). It changed none of 27 barriers by over 0.03 eV, and 1 more had a value in only one of the searches. Rearranged structures are only met by chance, and it met one over 0.1 eV below the usual search's lowest in none of those cases.", "In 4 random cases at steps, one more layer with a finer k-mesh and more vacuum changed barriers by a mean of 0.02 eV (4% of their mean size) and at most 0.05 eV, and adsorption energies by a mean of 0.01 eV (1% or less of their mean size) and at most 0.01 eV. It changed one case's Ehrlich–Schwoebel barriers by more, from +0.09 to -0.06 eV by a hop, and from -0.07 to -0.16 by exchange. Wider terraces weren't tried. "], "meanings": "An adsorption energy is from the clean slab and the free atom, and is negative where the atom binds. The terrace's hop runs along the step, between the first and second rows behind the edge's own. A barrier for descending counts from the lowest site at the brink, or from the terrace's if the brink has none. An Ehrlich–Schwoebel barrier is the descent's saddle less that of the terrace's hop. In an exchange the adatom takes the place of an atom of the edge, and pushes it out to the step's foot. Exchange on the terrace and along the foot isn't covered, though on some (100) faces it is the terrace's easier move.", "doubts": ["Some of these results are doubtful; see the notes after them."], "energies_eV": {"barrier for hopping on the terrace": {"PBEsol": 0.132, "r²SCAN+rVV10": 0.143, "RPBE": 0.123}, "barrier for hopping along the step's foot": {"PBEsol": 0.463, "r²SCAN+rVV10": 0.475, "RPBE": 0.384}, "barrier for descending by a hop": {"PBEsol": 0.677, "r²SCAN+rVV10": 0.712, "RPBE": 0.599}, "Ehrlich–Schwoebel barrier, by a hop": {"PBEsol": 0.62, "r²SCAN+rVV10": 0.657, "RPBE": 0.534}, "barrier for descending by exchange": {"PBEsol": 0.234, "r²SCAN+rVV10": 0.212, "RPBE": 0.199}, "Ehrlich–Schwoebel barrier, by exchange": {"PBEsol": 0.177, "r²SCAN+rVV10": 0.157, "RPBE": 0.134}, "energy at the step's foot, from the terrace": {"PBEsol": -0.875, "r²SCAN+rVV10": -0.877, "RPBE": -0.684}, "adsorption energy at the step's foot": {"PBEsol": -6.058, "r²SCAN+rVV10": -5.875, "RPBE": -4.844}}, "agreement_between_methods": ["The barrier for hopping along the step's foot spans 0.091 eV among these 3 methods, or 21% of their mean size.", "The adsorption energy at the step's foot spans 1.214 eV among these 3 methods, or 22% of their mean size.", "Of descent by a hop and descent by exchange, descent by exchange is lower in PBEsol, r²SCAN+rVV10 and RPBE.", "They agree on the sign of each energy that more than one of them gives."], "rates_per_second": {"about": "At 25, 100, 250 and 400 °C, for crossing one copy of that saddle from the site that its barrier counts from, by transition-state theory with no tunnelling or recrossing. Every method takes PBEsol's prefactors, which treat the adatom alone, on a held slab, as a quantum harmonic oscillator. The prefactors haven't been checked against measurements, and an error of 0.1 eV in a barrier changes a rate 49-fold at 25 °C and 5.6-fold at 400 °C.", "hopping on the terrace": {"prefactor": "1.8e12, 1.8e12, 1.8e12, 1.8e12 (from vibrations of 2.3, 2.4 and 4.9 THz at the site, and 3.0 and 4.9 THz across the saddle)", "note": "The barrier is under 3 kT from 250 °C in PBEsol and RPBE, and from 400 °C in r²SCAN+rVV10. The motion is then no longer by separate hops, and the rate is only a scale.", "PBEsol": "1.0e10, 2.9e10, 9.4e10, 1.8e11", "r²SCAN+rVV10": "6.7e9, 2.1e10, 7.4e10, 1.5e11", "RPBE": "1.5e10, 3.8e10, 1.2e11, 2.1e11", "fastest_over_slowest": "2.2, 1.9, 1.6, 1.4"}, "hopping along the step's foot": {"prefactor": "1.9e12, 1.9e12, 1.9e12, 1.9e12 (from vibrations of 2.3, 3.7 and 4.2 THz at the site, and 3.9 and 5.0 THz across the saddle)", "PBEsol": "2.8e4, 1.0e6, 6.5e7, 6.4e8", "r²SCAN+rVV10": "1.7e4, 7.2e5, 5.0e7, 5.2e8", "RPBE": "6.0e5, 1.2e7, 3.7e8, 2.5e9", "fastest_over_slowest": "35, 17, 7.5, 4.8"}, "descending by a hop": {"prefactor": "1.6e12, 1.6e12, 1.6e12, 1.6e12 (from vibrations of 2.2, 2.5 and 4.9 THz at the site, and 3.3 and 5.0 THz across the saddle)", "PBEsol": "5.9e0, 1.2e3, 5.0e5, 1.4e7", "r²SCAN+rVV10": "1.5e0, 4.0e2, 2.3e5, 7.7e6", "RPBE": "1.2e2, 1.3e4, 2.8e6, 5.4e7", "fastest_over_slowest": "81, 34, 12, 7"}, "descending by exchange": {"prefactor": "1.8e12, 1.8e12, 1.8e12, 1.8e12 (assumed to be that for hopping on the terrace, so these rates may be tenfold off or more)", "PBEsol": "2.0e8, 1.2e9, 9.8e9, 3.1e10", "r²SCAN+rVV10": "4.6e8, 2.4e9, 1.6e10, 4.6e10", "RPBE": "7.6e8, 3.6e9, 2.1e10, 5.7e10", "fastest_over_slowest": "3.9, 3, 2.2, 1.8"}}, "sites_and_saddles_in_PBEsol": {"terrace site": {"nearest_neighbours_A": "2 Pd at 2.57, 1 Pd at 2.58", "distance_beyond_the_edge's_row_A": -3.89, "height_over_the_edge's_row_A": 2.12, "most_displaced_atom_of_the_slab": "Pd, by 0.07 Å", "adatom's_Bader_charge_e": 0.67, "adatom's_Hirshfeld_moment_muB": 0.0, "change_in_the_work_function_eV": -0.3, "atoms_around_the_adatom_A": "Sn 0.00 0.00 0.00; Pd -1.42 -0.42 -2.10; Pd 1.43 -0.42 -2.10; Pd 0.00 1.95 -1.69; Pd 0.00 -2.70 -2.50; Pd -2.75 1.91 -1.72; Pd 2.75 1.91 -1.72"}, "saddle on the terrace": {"energy_over_the_terrace_site_eV": 0.132, "nearest_neighbours_A": "2 Pd at 2.52, 1 Pd at 2.97, 1 Pd at 3.01", "distance_beyond_the_edge's_row_A": -3.45, "height_over_the_edge's_row_A": 2.11, "most_displaced_atom_of_the_slab": "Pd, by 0.14 Å", "adatom's_Bader_charge_e": 0.66, "adatom's_Hirshfeld_moment_muB": 0.0, "change_in_the_work_function_eV": -0.29, "adatom's_rough_share_of_the_motion_along_the_path": 0.93, "atoms_around_the_adatom_A": "Sn 0.00 0.00 0.00; Pd -0.73 -0.89 -2.24; Pd 0.75 1.57 -1.83; Pd -2.00 1.43 -1.67; Pd 2.03 -0.83 -2.06; Pd 0.69 -3.15 -2.58; Pd -0.67 3.81 -1.46; Pd -3.44 -0.84 -2.17; Pd 3.46 1.48 -1.80"}, "site at the brink": {"energy_over_the_terrace_site_eV": 0.074, "nearest_neighbours_A": "2 Pd at 2.56, 1 Pd at 2.59", "distance_beyond_the_edge's_row_A": -1.53, "height_over_the_edge's_row_A": 2.06, "most_displaced_atom_of_the_slab": "Pd, by 0.10 Å", "adatom's_Bader_charge_e": 0.65, "adatom's_Hirshfeld_moment_muB": 0.0, "change_in_the_work_function_eV": -0.29, "atoms_around_the_adatom_A": "Sn 0.00 0.00 0.00; Pd -1.43 -0.44 -2.08; Pd 1.43 -0.44 -2.08; Pd 0.00 1.95 -1.71; Pd 0.00 -2.73 -2.46; Pd -2.75 1.89 -1.75; Pd 2.76 1.89 -1.75"}, "saddle of the descent by a hop": {"energy_over_the_terrace_site_eV": 0.751, "nearest_neighbours_A": "2 Pd at 2.48", "distance_beyond_the_edge's_row_A": 1.04, "height_over_the_edge's_row_A": 1.75, "most_displaced_atom_of_the_slab": "Pd, by 0.11 Å", "adatom's_Bader_charge_e": 0.65, "adatom's_Hirshfeld_moment_muB": 0.0, "change_in_the_work_function_eV": -0.38, "adatom's_rough_share_of_the_motion_along_the_path": 0.97, "atoms_around_the_adatom_A": "Sn 0.00 0.00 0.00; Pd 1.47 -0.70 -1.87; Pd -1.47 -0.70 -1.87; Pd 0.00 -2.99 -2.20; Pd 0.00 0.64 -3.74; Pd 4.13 -0.71 -1.89; Pd -4.13 -0.71 -1.89"}, "saddle of the descent by exchange": {"energy_over_the_terrace_site_eV": 0.308, "nearest_neighbours_A": "1 Pd at 2.50, 1 Pd at 2.56, 1 Pd at 2.57", "distance_beyond_the_edge's_row_A": -0.94, "height_over_the_edge's_row_A": 1.69, "most_displaced_atom_of_the_slab": "Pd, by 0.87 Å", "adatom's_Bader_charge_e": 0.64, "adatom's_Hirshfeld_moment_muB": 0.0, "change_in_the_work_function_eV": -0.2, "adatom's_rough_share_of_the_motion_along_the_path": 0.33, "atoms_around_the_adatom_A": "Sn 0.00 0.00 0.00; Pd -0.01 2.08 -1.39; Pd 1.42 -1.10 -1.83; Pd -1.43 -1.10 -1.83; Pd 2.65 1.24 -1.46; Pd -2.66 1.25 -1.46; Pd 0.00 0.25 -3.77; Pd 0.00 -3.38 -2.22"}, "site at the step's foot": {"energy_over_the_terrace_site_eV": -0.875, "nearest_neighbours_A": "1 Pd at 2.62, 2 Pd at 2.66, 1 Pd at 2.68, 1 Pd at 2.69", "distance_beyond_the_edge's_row_A": 2.37, "height_over_the_edge's_row_A": 0.0, "most_displaced_atom_of_the_slab": "Pd, by 0.13 Å", "adatom's_Bader_charge_e": 0.68, "adatom's_Hirshfeld_moment_muB": 0.0, "change_in_the_work_function_eV": -0.09, "atoms_around_the_adatom_A": "Sn 0.00 0.00 0.00; Pd 0.00 -1.03 -2.41; Pd 1.38 1.34 -1.84; Pd -1.38 1.33 -1.84; Pd 1.38 -2.28 -0.36; Pd -1.38 -2.28 -0.36; Pd 2.75 -0.97 -2.29; Pd -2.76 -0.97 -2.29; Pd 0.00 3.65 -1.50"}, "saddle along the step's foot": {"energy_over_the_terrace_site_eV": -0.413, "nearest_neighbours_A": "1 Pd at 2.49, 1 Pd at 2.50, 2 Pd at 2.81", "distance_beyond_the_edge's_row_A": 2.34, "height_over_the_edge's_row_A": 0.02, "most_displaced_atom_of_the_slab": "Pd, by 0.23 Å", "adatom's_Bader_charge_e": 0.7, "adatom's_Hirshfeld_moment_muB": 0.0, "change_in_the_work_function_eV": -0.13, "adatom's_rough_share_of_the_motion_along_the_path": 0.92, "atoms_around_the_adatom_A": "Sn 0.00 0.00 0.00; Pd 0.00 1.48 -2.00; Pd 0.00 -2.48 -0.29; Pd -1.37 -0.95 -2.26; Pd 1.37 -0.95 -2.26; Pd -2.74 1.37 -1.90; Pd 2.74 1.37 -1.90; Pd -2.74 -2.32 -0.38; Pd 2.74 -2.32 -0.38"}}, "clean_surface": {"work_function_eV": {"PBEsol": 5.19, "r²SCAN+rVV10": 5.08, "RPBE": 4.87}, "largest_Hirshfeld_moment_of_an_atom_muB": {"PBEsol": 0.0, "r²SCAN+rVV10": 0.47, "RPBE": 0.37}}, "free_atom": {"moment_muB": {"PBEsol": 2.0, "r²SCAN+rVV10": 2.0, "RPBE": 2.0}, "has_fractional_occupations_in": ["PBEsol"]}, "notes_on_the_results": {"doubts": ["For the terrace site, saddle on the terrace, site at the brink, saddle of the descent by a hop, saddle of the descent by exchange, site at the step's foot, saddle along the step's foot and clean slab, the program warned in PBEsol that it couldn't rule out a lower magnetic state.", "The clean slab is magnetic in r²SCAN+rVV10 (up to 0.47 μB on an atom) and RPBE (up to 0.37 μB on an atom), but not in PBEsol. That magnetism may be an error of the functional, which its values then carry."]}, "run_times": ["r²SCAN+rVV10 relaxation of a bulk metal in the DFT code (1 atoms): 9 s on 8 vCPUs (AMD EPYC).", "r²SCAN+rVV10 relaxation of a clean slab (96 atoms): 2,330 s on 16 vCPUs (Intel Xeon).", "PBEsol relaxation of a bulk metal in the DFT code (1 atoms): 7 s on 8 vCPUs (AMD EPYC).", "PBEsol relaxation of a clean slab, 2 runs (96 atoms): 336 to 835 s each on 16 vCPUs (AMD EPYC, AMD EPYC 9755).", "search for sites and paths on the learned potential PET-MAD-S v1.6.0 (97 atoms): 358 s on 8 vCPUs (Intel Xeon).", "PBEsol single points that steer the search in the DFT code, 5 runs (97 atoms): 13 to 18 s each on one H100.", "search for sites and paths on the learned potential PET-OMAD-S v1.0.0, corrected to the DFT points so far, 3 runs (97 atoms): 183 to 292 s each on 8 vCPUs (AMD EPYC, Intel Xeon).", "PBEsol points that settle a minimum, and its search for lower states, in the DFT code, 3 runs (97 atoms): 49 to 61 s each on one H100.", "PBEsol points that settle a saddle, and its search for lower states, in the DFT code, 4 runs (97 atoms): 55 to 62 s each on one H100.", "PBEsol single point of a clean slab, with the search for lower states, in the DFT code (96 atoms): 1,041 s on 16 vCPUs (AMD EPYC).", "PBEsol states of a free atom in the DFT code (1 atoms): 70 s on 8 vCPUs (AMD EPYC).", "PBEsol single points for the adatom's vibrations in the DFT code, 6 runs (97 atoms): 22 to 32 s each on one H100.", "r²SCAN+rVV10 single point of a clean slab, with the search for lower states, in the DFT code (96 atoms): 1,230 s on 16 vCPUs (AMD EPYC 9755).", "r²SCAN+rVV10 states of a free atom in the DFT code (1 atoms): 148 s on 8 vCPUs (AMD EPYC).", "r²SCAN+rVV10 points that settle a minimum, and its search for lower states, in the DFT code, 3 runs (97 atoms): 38 to 44 s each on one H100.", "r²SCAN+rVV10 points that settle a saddle, and its search for lower states, in the DFT code, 4 runs (97 atoms): 46 to 63 s each on one H100.", "RPBE relaxation of a bulk metal in the DFT code (1 atoms): 12 s on 8 vCPUs (AMD EPYC).", "RPBE relaxation of a clean slab, 2 runs (96 atoms): 258 to 980 s each on 16 vCPUs (AMD EPYC 9755).", "RPBE single point of a clean slab, with the search for lower states, in the DFT code (96 atoms): 571 s on 16 vCPUs (AMD EPYC).", "RPBE states of a free atom in the DFT code (1 atoms): 39 s on 8 vCPUs (AMD EPYC).", "RPBE points that settle a minimum, and its search for lower states, in the DFT code, 3 runs (97 atoms): 28 to 33 s each on one H100.", "RPBE points that settle a saddle, and its search for lower states, in the DFT code, 4 runs (97 atoms): 37 to 61 s each on one H100."]}